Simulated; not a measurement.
{"film": "amorphous In–Ga–Zn oxide (In:Ga:Zn = 3:1:2)", "defect": "an oxygen vacancy", "method": "Plane-wave PAW DFT in VASP 6.6.1, with the potentials In_d, Ga_d_GW, Zn, O and H, at 450 eV, in a periodic amorphous cell of about 72 metal atoms, made self-consistent at the one k-point (¼, ¼, ¼). Each run begins with a rough one in PBEsol, which in a charged cell gives a BRMIX warning, as it starts from neutral atoms. Every run is a single point at a structure that r²SCAN relaxed in our DFT code, in a cell that a learned potential had quenched. A defect's structure is a minimum from a search about one site. It needn't be the lowest there, nor its charge the stable one. The cell has one defect for about 100 O, and a uniform background cancels any charge. Its O are matched to the perfect film's by the least movement, which also names any vacant site, and a distance from the defect is from the nearest of that site and its H. The O K edge is the absorption of X-rays by one O's 1s electron, in the dipole approximation, as the mean of three polarisations. The cell is made self-consistent, without spin, with a whole 1s electron or half of one taken from that O and from the cell, in the meta-GGA r²SCAN or LAK. With that density held, the empty levels are found at four special k-points. A line's energy is its level, plus the cost in total energy of the whole hole in the same functional, plus one constant for each method, which puts crystalline ZnO's highest peak at 537.6 eV, the median of seven published spectra, which span 1.1 eV. Lines are Gaussians, 1 eV wide at half height, and there are no vibrations or excitations of a second electron. Everything is for 528 to 548 eV. The edge is where the cross-section first reaches 0.25 Mb, the mean energy is weighted by it, and a peak is a maximum that stands out by 3% of the highest. An initial-state shift is the depth of r²SCAN's 1s level with no hole, less the mean in the perfect cell. For that, the levels of the half of the atoms that lie furthest from the defect are aligned with the perfect cell's. The O is the hydroxyl's, or at a vacancy the one within 4 Å whose level the vacancy changes most, up or down. It's compared with the O at the same site of the perfect film. A film's spectrum would be the mean over all its O. The initial-state shifts aren't corrected for the charged defect's periodic images or background. In, Ga and Zn count as bonded to O within 2.65, 2.35 and 2.5 Å, and to H within 2.45, 2.2 and 2.25, and H to O within 1.3.", "film's_making": "The film is modelled by 7 cubic, periodic and stoichiometric cells of 168 atoms, with no surface and no hydrogen of their own. A learned potential cooled each from a melt, at 10 K/ps from 1,900 to 700 K, at no pressure. 1 more of this film's cells was dropped for beginning to crystallise. r²SCAN relaxed the cells to zero pressure, though a cube keeps a shear stress of about 1 GPa, and aged them: it put a vacancy (neutral, and +2) or a proton at each O, or a hydride beside each metal atom, relaxed, undid that and relaxed again, and kept any form that was over 0.04 eV lower with no O–O or metal–metal bond. A wider search can still find lower ones. A sputtered or ALD film isn't made so, and its structure may differ.", "known_errors": "At three sites in r²SCAN with a whole hole, a 3×3×3 mesh in place of the four k-points changed the cross-section by 1% on average, and moved the edge and peaks by at most 0.1 eV, though a faint peak can come or go. No larger cell was tried, and no second code has repeated a spectrum.", "lab_check": "Six measured peaks of crystalline β-Ga₂O₃, In₂O₃ and Mg(OH)₂ were compared with our nearest ones. On the scale that we had fixed beforehand, from the highest peaks of ZnO and MgO, r²SCAN's with a whole hole were 1.0 eV off on average, or 30% of the peaks' spacing, which misses our bar of 15%. That matched different peaks of MgO, so after seeing the spectra we set the scale here on ZnO alone. On it the miss is 0.5 eV (15%) with a whole hole in either functional, which is no fresh test. Half a hole does as well on the oxides, but gives no separate first peak in the hydroxide. The heights weren't checked, and we found no measured spectrum of a film like these or of a defect.", "series": "O K edges: oxygen vacancies in amorphous In–Ga–Zn oxide (In:Ga:Zn = 3:1:2)", "cell": {"name": "cell 1, site 101", "atoms_with_no_defect": "In36 Ga12 Zn24 O96", "side_Å": 12.97, "film's_density_g/cm³": 6.19}, "charge": "+2", "metals_about_the_vacant_site_in_the_perfect_film": "In2Zn2", "atoms_within_4_Å_of_the_defect_or_described_below,_by_their_numbers_in_this_cell,_xyz_in_Å": "the vacant site: 0.00 0.00 0.00; O 156: 1.33 -0.25 -1.01; Zn 53: 1.38 -0.99 0.76; In 10: 0.67 1.64 -1.29; In 11: -0.21 -1.37 -1.80; Zn 56: -1.29 -0.06 2.13; O 129: 0.34 -1.00 2.37; O 76: 1.25 1.60 1.62; O 152: -1.08 0.61 -2.37; O 97: 0.66 -2.76 -0.42; O 103: -2.14 -1.69 -1.13; O 93: -2.78 -0.13 1.06; O 83: -0.60 2.98 -0.30; O 163: 3.26 -0.61 1.24; Zn 54: 3.08 1.54 0.97; In 14: -3.11 0.16 -1.76; O 109: 2.79 2.10 -0.93; Zn 52: 0.53 3.36 1.36; In 33: 1.37 0.78 3.54; O 77: -0.97 1.12 3.60; In 15: -3.24 -2.16 0.87", "about_this_form": ["A wider search in r²SCAN has since found a lower form at this site and charge."], "O": "atom 93", "is": "the most changed O within 4 Å", "neighbours_(and_how_many_O_each_metal_has)": "Zn at 1.83 Å (3 O), In at 2.09 Å (5 O), In at 2.11 Å (6 O)", "from_the_defect_Å": 2.98, "in_the_perfect_film": "Zn at 1.90 Å (4 O), In at 2.05 Å (5 O), In at 2.06 Å (6 O)", "moved_from_there_Å": 0.19, "initial-state_shift_in_r²SCAN_eV": 0.13, "of_which_the_change_from_the_perfect_film_eV": 0.64, "absorption_in_the_perfect_film": {"cross-section_in_Mb_at_every_0.5_eV_from_528_eV": {"r²SCAN, whole hole": "0.00 0.00 0.00 0.00 0.01 0.03 0.09 0.21 0.38 0.62 0.85 0.97 0.97 0.89 0.72 0.55 0.48 0.53 0.64 0.67 0.57 0.53 0.63 0.68 0.64 0.59 0.54 0.55 0.57 0.54 0.44 0.37 0.38 0.40 0.39 0.35 0.29 0.26 0.26 0.26 0.25", "r²SCAN, half a hole": "0.00 0.00 0.00 0.01 0.03 0.08 0.15 0.25 0.38 0.56 0.79 0.97 1.03 0.95 0.82 0.70 0.64 0.70 0.75 0.69 0.61 0.65 0.75 0.79 0.79 0.73 0.72 0.74 0.74 0.65 0.51 0.45 0.45 0.49 0.49 0.42 0.34 0.31 0.30 0.28 0.29", "LAK, whole hole": "0.00 0.00 0.00 0.00 0.01 0.04 0.10 0.22 0.39 0.62 0.86 0.98 0.96 0.87 0.70 0.52 0.46 0.53 0.64 0.65 0.56 0.51 0.60 0.65 0.61 0.56 0.52 0.52 0.54 0.53 0.44 0.36 0.38 0.40 0.38 0.34 0.28 0.25 0.25 0.25 0.25"}, "peaks_in_eV_(and_Mb)": {"r²SCAN, whole hole": "533.7 (0.98), 537.3 (0.68), 539.4 (0.68), 542.0 (0.57), 544.6 (0.40)", "r²SCAN, half a hole": "533.9 (1.03), 537.0 (0.75), 539.7 (0.79), 541.8 (0.75), 544.8 (0.50)", "LAK, whole hole": "533.6 (0.98), 537.3 (0.66), 539.4 (0.65), 544.5 (0.40)"}, "edge_eV": {"r²SCAN, whole hole": 531.63, "r²SCAN, half a hole": 531.51, "LAK, whole hole": 531.6}, "mean_energy_eV": {"r²SCAN, whole hole": 538.46, "r²SCAN, half a hole": 538.66, "LAK, whole hole": 538.4}}, "absorption_with_the_defect": {"cross-section_in_Mb_at_every_0.5_eV_from_528_eV": {"r²SCAN, whole hole": "0.00 0.00 0.00 0.00 0.00 0.02 0.06 0.16 0.36 0.69 1.05 1.17 1.12 1.02 0.89 0.65 0.51 0.48 0.47 0.50 0.51 0.47 0.45 0.50 0.55 0.49 0.42 0.39 0.41 0.44 0.46 0.40 0.34 0.35 0.41 0.44 0.45 0.45 0.43 0.41 0.42", "r²SCAN, half a hole": "0.00 0.00 0.00 0.00 0.01 0.04 0.10 0.20 0.36 0.59 0.87 1.13 1.29 1.26 1.06 0.84 0.72 0.64 0.63 0.65 0.61 0.55 0.56 0.63 0.64 0.58 0.52 0.50 0.52 0.54 0.49 0.40 0.38 0.40 0.45 0.50 0.52 0.50 0.46 0.46 0.45", "LAK, whole hole": "0.00 0.00 0.00 0.00 0.01 0.02 0.07 0.18 0.41 0.76 1.06 1.11 1.07 1.01 0.87 0.61 0.47 0.45 0.45 0.48 0.50 0.45 0.42 0.47 0.52 0.47 0.40 0.38 0.40 0.44 0.45 0.39 0.33 0.35 0.41 0.43 0.44 0.44 0.41 0.39 0.41"}, "peaks_in_eV_(and_Mb)": {"r²SCAN, whole hole": "533.5 (1.17), 537.8 (0.52), 539.9 (0.55), 542.8 (0.46), 546.4 (0.45)", "r²SCAN, half a hole": "534.2 (1.31), 539.8 (0.65), 542.4 (0.54), 546.0 (0.52)", "LAK, whole hole": "533.3 (1.11), 537.8 (0.50), 540.0 (0.52), 542.8 (0.45), 546.2 (0.44)"}, "edge_eV": {"r²SCAN, whole hole": 531.77, "r²SCAN, half a hole": 531.68, "LAK, whole hole": 531.69}, "mean_energy_eV": {"r²SCAN, whole hole": 538.52, "r²SCAN, half a hole": 538.61, "LAK, whole hole": 538.46}}, "change_from_the_perfect_film_eV": {"edge": {"r²SCAN, whole hole": 0.14, "r²SCAN, half a hole": 0.17, "LAK, whole hole": 0.08}, "mean energy": {"r²SCAN, whole hole": 0.06, "r²SCAN, half a hole": -0.05, "LAK, whole hole": 0.06}}, "run_times": ["r²SCAN ground state, with core levels and field gradients, in VASP, 2 runs (167 to 168 atoms): 529 to 615 s each on 16 vCPUs (AMD EPYC, Intel Xeon).", "r²SCAN single point with a core hole, and its absorption at that density, in VASP, 2 runs (167 to 168 atoms): 1,405 to 1,675 s each on 16 vCPUs (Intel Xeon).", "r²SCAN single point with half a core hole, and its absorption at that density, in VASP, 2 runs (167 to 168 atoms): 2,744 to 3,030 s each on 16 vCPUs (AMD EPYC).", "LAK single point with a core hole, and its absorption at that density, in VASP, 2 runs (167 to 168 atoms): 1,512 to 3,329 s each on 16 vCPUs (AMD EPYC, Intel Xeon).", "LAK ground state, with core levels and field gradients, in VASP, 2 runs (167 to 168 atoms): 531 to 781 s each on 16 vCPUs (AMD EPYC, Intel Xeon)."]}